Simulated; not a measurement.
{"material": "amorphous Mg₀.₇Ti₀.₃O₀.₉₅N₀.₂₄ on GaN", "family": "amorphous insulators on GaN and silicon carbide", "design": {"channel": "GaN", "host": "Mg", "guest": "Ti", "share": 0.3, "nitrogen": 0.2}, "what": "one cell of amorphous Mg₀.₇Ti₀.₃O₀.₉₅N₀.₂₄", "formula": "Mg40Ti17N14O53", "method": "Quenched from the melt with the learned potential PET-MAD, which also gave the vibrations, and relaxed with its cell in r²SCAN (our DFT code). The gap with vibrations is from one snapshot, so its difference from the gap at rest is noisy. A gap is at Γ. It passes over one filled level for every 20 anions, and up to as many empty ones that are spread over fewer than ten atoms. The optical permittivity is from r²SCAN in VASP.", "check_against_measurements": {"summary": "Barriers for holes were compared with 18 photoemission values from three groups, mostly of simple oxides on GaN. A change of insulator within one group's values was 0.63 eV off, against 1.03 eV for predicting no change, but among the metal oxides alone it was hardly better than predicting no change. Barriers for electrons failed the same check (1.6 eV off, no better than no change), and oxynitrides, the interface's own dipole and the other properties are unchecked.", "properties": {"barrier for holes": {"bar": "missed, with an error in a change of 0.63 eV, where 0.5 was allowed and predicting no change gives 1.03", "least_change_taken_as_resolved": "0.65 eV"}}, "failed": {"barrier for electrons": "an error in a change of 1.63 eV, against a bar of 0.50 and 1.60 for predicting no change"}}, "known_limit": "Against 12 measured cases on GaN and SiC, ten of this method's conduction edges were within about 0.8 eV, as often high as low. MgO's was about 3 eV too low, and that of an oxide of Al and Ti 1.5 eV too high. So a change in the barrier for electrons between insulators was no better than predicting none.", "caveats": ["By our own rule, a cell is partly crystallised if its cations' strongest Bragg peak is over half a perfect crystal's. Glassy ones have 0.15 to 0.4 of it, and some lie between.", "The hybrid's gaps of these glasses can miss those of real films by about 2 eV either way. Silica's is 9.9 eV against a measured 8.9 (Afanas'ev and Stesmans, 2000), and MgO's barriers on GaN are 2.3 eV for holes and 0.1 for electrons, against a measured 1.2 and 2.8 (Supardan and colleagues, 2019)."], "quench_ps": 14.1, "partly_crystallised": false, "density_g_cm3": 3.239, "optical_permittivity_zz": 4.068, "gap_ev": {"r2scan": 3.189, "hse06": 4.102, "dielectric_dependent_pbe0": 4.824, "dielectric_dependent_pbe0_with_vibrations": 4.806}, "cations": {"Mg": {"anions_around": 4.8, "median_bond_angstrom": 2.072}, "Ti": {"anions_around": 4.941, "median_bond_angstrom": 1.918}}, "largest_force_left_ev_angstrom": 0.044, "structure_from_learned_potential": {"lattice_angstrom": [[11.318, 0.0, 0.0], [0.0, 11.318, 0.0], [0.0, 0.0, 11.318]], "sites_fractional": [["Mg", 0.8073, 0.8, 0.9591], ["Mg", 0.6023, 0.1631, 0.3993], ["O", 0.9676, 0.8523, 0.0241], ["Mg", 0.1705, 0.513, 0.0564], ["N", 0.7825, 0.7697, 0.3009], ["O", 0.0896, 0.2944, 0.8034], ["O", 0.7405, 0.9214, 0.4713], ["Mg", 0.8681, 0.0438, 0.0721], ["Mg", 0.5749, 0.5254, 0.806], ["O", 0.7212, 0.5724, 0.4579], ["Mg", 0.1698, 0.2089, 0.4836], ["O", 0.088, 0.4227, 0.1769], ["Mg", 0.9283, 0.1763, 0.4794], ["N", 0.3174, 0.2758, 0.5975], ["N", 0.7707, 0.9403, 0.7201], ["N", 0.4252, 0.4236, 0.2966], ["Mg", 0.6294, 0.9818, 0.5964], ["Ti", 0.3769, 0.3314, 0.4302], ["N", 0.4771, 0.0722, 0.0396], ["Mg", 0.4153, 0.381, 0.9438], ["O", 0.2824, 0.052, 0.7072], ["O", 0.5572, 0.8503, 0.1286], ["O", 0.5952, 0.1663, 0.5776], ["O", 0.8738, 0.3226, 0.8536], ["Ti", 0.2958, 0.1304, 0.0204], ["Mg", 0.3605, 0.621, 0.8895], ["O", 0.3252, 0.2225, 0.1639], ["O", 0.8661, 0.7337, 0.6066], ["Mg", 0.7865, 0.2639, 0.2326], ["O", 0.4266, 0.1875, 0.3741], ["O", 0.6807, 0.1519, 0.8678], ["Mg", 0.6259, 0.5125, 0.0737], ["Mg", 0.209, 0.7754, 0.2223], ["Ti", 0.4726, 0.2984, 0.2049], ["O", 0.8978, 0.9829, 0.2323], ["Mg", 0.3696, 0.9343, 0.8112], ["O", 0.0665, 0.1548, 0.3361], ["O", 0.0175, 0.5001, 0.9624], ["Mg", 0.9374, 0.8078, 0.1966], ["Mg", 0.4214, 0.6049, 0.3191], ["O", 0.704, 0.584, 0.7162], ["O", 0.6151, 0.7794, 0.614], ["Ti", 0.7378, 0.756, 0.7181], ["Mg", 0.4116, 0.1062, 0.6015], ["O", 0.525, 0.0109, 0.7668], ["Mg", 0.2331, 0.2072, 0.7563], ["O", 0.6224, 0.2959, 0.2903], ["Mg", 0.0135, 0.6795, 0.9891], ["O", 0.7317, 0.9546, 0.0022], ["Ti", 0.6152, 0.0287, 0.1074], ["N", 0.8949, 0.1522, 0.6649], ["O", 0.6193, 0.0246, 0.2792], ["Ti", 0.2508, 0.674, 0.681], ["Mg", 0.1299, 0.4791, 0.8159], ["O", 0.0337, 0.2978, 0.5525], ["Mg", 0.0808, 0.4636, 0.5666], ["O", 0.5355, 0.3543, 0.065], ["O", 0.2181, 0.3435, 0.3837], ["O", 0.497, 0.6926, 0.4439], ["Mg", 0.1437, 0.4857, 0.3208], ["Mg", 0.5656, 0.592, 0.5741], ["Mg", 0.3718, 0.0067, 0.3617], ["O", 0.6562, 0.8027, 0.8539], ["Mg", 0.5549, 0.7436, 0.9754], ["O", 0.2287, 0.4977, 0.6558], ["Mg", 0.5097, 0.1678, 0.8652], ["Mg", 0.8638, 0.5891, 0.3296], ["O", 0.32, 0.9019, 0.237], ["O", 0.1747, 0.6886, 0.0774], ["Ti", 0.9204, 0.997, 0.6649], ["O", 0.5145, 0.5718, 0.9547], ["N", 0.5187, 0.3514, 0.7723], ["O", 0.3373, 0.8199, 0.679], ["O", 0.8177, 0.4387, 0.2502], ["N", 0.0168, 0.5658, 0.4301], ["O", 0.2185, 0.0223, 0.4623], ["N", 0.0627, 0.8206, 0.3319], ["O", 0.5841, 0.5947, 0.2305], ["O", 0.2758, 0.4737, 0.9276], ["O", 0.7123, 0.6903, 0.0562], ["Ti", 0.9149, 0.4646, 0.1138], ["Mg", 0.8697, 0.5114, 0.8551], ["O", 0.3457, 0.222, 0.8926], ["Ti", 0.6207, 0.3155, 0.6367], ["Mg", 0.6377, 0.4613, 0.3469], ["Mg", 0.8318, 0.543, 0.5928], ["O", 0.1426, 0.2105, 0.0373], ["O", 0.7769, 0.4595, 0.0069], ["O", 0.9142, 0.2862, 0.0864], ["Ti", 0.1199, 0.6934, 0.4281], ["Ti", 0.0779, 0.9921, 0.377], ["O", 0.9697, 0.4933, 0.7004], ["O", 0.8874, 0.6944, 0.8482], ["O", 0.9363, 0.6229, 0.1532], ["O", 0.3939, 0.7925, 0.9401], ["O", 0.9561, 0.1, 0.9363], ["Ti", 0.7713, 0.9971, 0.3337], ["O", 0.4303, 0.587, 0.7144], ["Ti", 0.3892, 0.4132, 0.6655], ["Ti", 0.6751, 0.992, 0.8417], ["Mg", 0.1915, 0.927, 0.6251], ["Mg", 0.9057, 0.8236, 0.4621], ["O", 0.7901, 0.1544, 0.378], ["N", 0.1358, 0.7442, 0.5822], ["Ti", 0.0079, 0.2488, 0.9513], ["N", 0.9744, 0.9895, 0.5006], ["Mg", 0.0101, 0.7349, 0.7234], ["O", 0.7757, 0.3642, 0.6232], ["Mg", 0.0622, 0.9687, 0.9181], ["Mg", 0.3943, 0.9091, 0.0835], ["Mg", 0.6727, 0.7486, 0.4469], ["Mg", 0.151, 0.2594, 0.212], ["N", 0.2408, 0.9792, 0.9714], ["N", 0.5104, 0.4137, 0.5413], ["O", 0.0448, 0.9228, 0.748], ["O", 0.728, 0.1538, 0.1096], ["O", 0.2469, 0.6346, 0.3301], ["Mg", 0.223, 0.7963, 0.954], ["N", 0.1722, 0.6808, 0.822], ["Ti", 0.9298, 0.3038, 0.6988], ["O", 0.4742, 0.9761, 0.5021], ["Mg", 0.4505, 0.8159, 0.5535], ["Mg", 0.7519, 0.2757, 0.9729], ["Ti", 0.6588, 0.7372, 0.1956]]}, "structure_after_r2scan": {"lattice_angstrom": [[11.195, -0.037, 0.014], [-0.037, 11.18, -0.024], [0.014, -0.024, 11.591]], "sites_fractional": [["Mg", 0.8057, 0.7984, 0.9558], ["Mg", 0.5965, 0.1615, 0.4003], ["O", 0.9643, 0.8552, 0.0251], ["Mg", 0.1716, 0.5109, 0.0572], ["N", 0.7762, 0.7754, 0.2965], ["O", 0.0902, 0.2945, 0.8009], ["O", 0.7418, 0.923, 0.4679], ["Mg", 0.8661, 0.0419, 0.0665], ["Mg", 0.5804, 0.528, 0.8055], ["O", 0.7241, 0.5748, 0.4549], ["Mg", 0.1705, 0.2113, 0.4852], ["O", 0.0927, 0.4197, 0.1793], ["Mg", 0.9147, 0.173, 0.491], ["N", 0.3227, 0.27, 0.6043], ["N", 0.7699, 0.939, 0.7189], ["N", 0.4148, 0.4254, 0.3021], ["Mg", 0.6339, 0.9828, 0.5944], ["Ti", 0.379, 0.3379, 0.4398], ["N", 0.4769, 0.0716, 0.0333], ["Mg", 0.4194, 0.3851, 0.9474], ["O", 0.2793, 0.0476, 0.711], ["O", 0.5531, 0.8505, 0.1261], ["O", 0.5993, 0.1671, 0.5755], ["O", 0.8725, 0.3262, 0.852], ["Ti", 0.2988, 0.131, 0.0155], ["Mg", 0.3626, 0.6209, 0.8864], ["O", 0.3199, 0.217, 0.1636], ["O", 0.8728, 0.7379, 0.6087], ["Mg", 0.779, 0.2614, 0.2338], ["O", 0.4179, 0.1906, 0.3764], ["O", 0.6825, 0.1507, 0.8687], ["Mg", 0.6241, 0.5125, 0.0747], ["Mg", 0.2028, 0.7762, 0.223], ["Ti", 0.463, 0.2996, 0.2123], ["O", 0.8876, 0.9857, 0.2243], ["Mg", 0.37, 0.9328, 0.8126], ["O", 0.0852, 0.1513, 0.3318], ["O", 0.0183, 0.4984, 0.9644], ["Mg", 0.933, 0.8115, 0.1966], ["Mg", 0.4165, 0.6073, 0.3215], ["O", 0.7085, 0.5819, 0.7102], ["O", 0.6179, 0.7787, 0.6097], ["Ti", 0.7391, 0.7557, 0.7138], ["Mg", 0.4082, 0.0995, 0.6032], ["O", 0.5242, 0.0132, 0.7624], ["Mg", 0.2343, 0.2053, 0.7574], ["O", 0.6161, 0.2961, 0.2935], ["Mg", 0.0102, 0.6792, 0.9946], ["O", 0.7275, 0.9536, 0.9965], ["Ti", 0.6125, 0.0289, 0.1031], ["N", 0.8929, 0.1503, 0.6746], ["O", 0.6115, 0.0262, 0.2744], ["Ti", 0.2565, 0.6714, 0.6833], ["Mg", 0.1323, 0.4811, 0.8156], ["O", 0.0295, 0.2914, 0.5544], ["Mg", 0.0951, 0.4548, 0.56], ["O", 0.5269, 0.3584, 0.0762], ["O", 0.2156, 0.372, 0.4247], ["O", 0.4935, 0.6892, 0.4466], ["Mg", 0.144, 0.4852, 0.3209], ["Mg", 0.5693, 0.5924, 0.5757], ["Mg", 0.3739, 0.0062, 0.3616], ["O", 0.6563, 0.798, 0.8495], ["Mg", 0.5562, 0.7448, 0.974], ["O", 0.2342, 0.4942, 0.662], ["Mg", 0.5121, 0.1729, 0.8538], ["Mg", 0.8642, 0.5899, 0.3269], ["O", 0.3164, 0.904, 0.2369], ["O", 0.1737, 0.69, 0.0778], ["Ti", 0.9231, 0.9945, 0.6687], ["O", 0.5165, 0.5689, 0.9524], ["N", 0.5281, 0.3512, 0.7706], ["O", 0.3432, 0.8188, 0.6813], ["O", 0.8137, 0.4382, 0.2463], ["N", 0.0134, 0.5645, 0.432], ["O", 0.2263, 0.0166, 0.4697], ["N", 0.0563, 0.8236, 0.3356], ["O", 0.5794, 0.5949, 0.2299], ["O", 0.2764, 0.4741, 0.929], ["O", 0.7113, 0.6906, 0.0563], ["Ti", 0.9114, 0.4632, 0.1123], ["Mg", 0.8723, 0.5115, 0.8536], ["O", 0.3485, 0.2244, 0.8902], ["Ti", 0.6259, 0.3168, 0.6339], ["Mg", 0.638, 0.4643, 0.3448], ["Mg", 0.8422, 0.5442, 0.5852], ["O", 0.1448, 0.2141, 0.0257], ["O", 0.7763, 0.4591, 0.0076], ["O", 0.9173, 0.2869, 0.0826], ["Ti", 0.1166, 0.6944, 0.4303], ["Ti", 0.0865, 0.9928, 0.3861], ["O", 0.9775, 0.4952, 0.699], ["O", 0.8912, 0.6925, 0.8502], ["O", 0.9359, 0.6236, 0.1541], ["O", 0.3944, 0.7929, 0.9402], ["O", 0.9538, 0.1016, 0.9332], ["Ti", 0.764, 0.9939, 0.3266], ["O", 0.4355, 0.5867, 0.7176], ["Ti", 0.3928, 0.4084, 0.6702], ["Ti", 0.6728, 0.9904, 0.8393], ["Mg", 0.1915, 0.9221, 0.6284], ["Mg", 0.9017, 0.8302, 0.4644], ["O", 0.7873, 0.1529, 0.3769], ["N", 0.143, 0.7391, 0.582], ["Ti", 0.0078, 0.2524, 0.9457], ["N", 0.9803, 0.9939, 0.5075], ["Mg", 0.0134, 0.7278, 0.7243], ["O", 0.7827, 0.364, 0.6166], ["Mg", 0.0614, 0.9695, 0.9167], ["Mg", 0.3894, 0.9093, 0.0846], ["Mg", 0.6676, 0.7494, 0.4416], ["Mg", 0.1415, 0.2492, 0.1952], ["N", 0.24, 0.98, 0.971], ["N", 0.5112, 0.414, 0.5438], ["O", 0.0455, 0.9185, 0.7513], ["O", 0.7266, 0.1561, 0.1067], ["O", 0.2419, 0.6389, 0.3294], ["Mg", 0.2222, 0.7944, 0.9543], ["N", 0.1769, 0.6804, 0.8206], ["Ti", 0.9334, 0.3048, 0.7003], ["O", 0.4787, 0.976, 0.4995], ["Mg", 0.451, 0.8156, 0.5536], ["Mg", 0.7543, 0.2739, 0.9726], ["Ti", 0.6551, 0.738, 0.1926]]}, "run_times": ["r²SCAN and HSE06 on the channel's crystal in our DFT code (4 atoms): 11 s on 16 vCPUs (Intel Xeon).", "melt, quench and vibrations of the glass with PET-MAD, 6 runs (124 atoms): 2,219 to 3,996 s each on 4 vCPUs (AMD EPYC).", "r²SCAN relaxation of the glass in our DFT code, 6 runs (124 atoms): 152 to 755 s each on 16 vCPUs (AMD EPYC, Intel Xeon).", "levels of the glass in our DFT code, once with HSE06 and twice with dielectric-dependent PBE0, 6 runs (124 atoms): 369 to 1,264 s each on 16 vCPUs (AMD EPYC, Intel Xeon).", "melt and quench of the insulator on the channel with PET-MAD, 10 runs (307 atoms): 850 to 2,741 s each on 16 vCPUs (AMD EPYC, Intel Xeon).", "r²SCAN relaxation of the stack in our DFT code, 10 runs (397 atoms): 374 to 1,146 s each on 16 vCPUs (Intel Xeon)."]}